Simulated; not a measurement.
{"formula": "SnV2O6", "space_group": "P-31m", "property": "lattice thermal conductivity", "of": {"temperature_K": 300}, "method": {"name": "harmonic phonons by finite displacements in r²SCAN", "program": "Our DFT code for the forces and phonopy 4.13 for the interpolation, with our own scripts for the force constants and sums", "known_error": "In our tests of r²SCAN, 11 of 136 crystals with a measured structure had an imaginary mode, and in 7 crystals whose lowest mode was at 20i to 73i cm⁻¹, VASP's lay within 9 cm⁻¹ of it."}, "notes": ["Its magnetic state has less symmetry than its space group, as has any distortion that comes with it, which can split modes, and where it makes two kinds of one named point, the softer is listed.", "The electrons are smeared by 0.15 eV, which weakens any anomaly that comes from the Fermi surface.", "The k-points can move a metal's low modes far: in our tests a denser mesh raised one by half in one metal, and made a large imaginary one real in another.", "The spectrum is that of this magnetic state, and weak moments that the real metal lacks could hide an instability.", "The values leave out spin–orbit coupling.", "The remaining notes are on the crystal's structure and ground state.", "Without a U, r²SCAN can turn an insulating oxide or halide with moments into a metal.", "r²SCAN can give a metal moments that are too large, or that the real one lacks, and can choose the wrong order."], "caution": "Some of these results are doubtful; see the notes after them.", "structure": {"cell": {"a": 4.873, "c": 4.545}, "sites": [["Sn", "1a", 0, 0, 0], ["V", "2d", "1/3", "2/3", 0.5], ["O", "6k", 0.3454, 0, 0.2658]], "relaxed_in": "r²SCAN", "starting_structure": "a calculated one, made by putting other elements into a structure from the Materials Project or the Crystallography Open Database and relaxing it with the learned potential PET-OMat"}, "values": {"conductivity_W_per_m_K": null}, "ground_state": {"method": "r²SCAN", "program": "our DFT code", "energy_above_hull_meV_per_atom": 52, "magnetic_order": "ferromagnetic"}, "notes_on_the_results": {"notes": ["No conductivity was calculated, since the Boltzmann equation needs every phonon to be real.", "The imaginary modes weren't calculated again with more k-points, although too few can make one where the bands are steep.", "There are imaginary modes at 2 of the 6 wavevectors that were calculated. The lowest calculated mode is 445i cm⁻¹ at M. It has 87% of its kinetic energy on O and 13% on V, and moves the atoms mostly perpendicular to c. O moves furthest. So in r²SCAN the crystal would distort at 0 K, but that functional can invent such a mode in a magnetic metal. In our test it gave a stable ferromagnet (hcp Co) a mode of about 250i cm⁻¹ in two codes, where PBEsol has a real one at 266 cm⁻¹.", "The remaining notes are on the crystal's structure and ground state.", "A distortion to a lower symmetry strains the crystal by up to 1.2% and shifts atoms by up to 0.06 Å, which is averaged out in the structure that is given."]}, "run_times": {"this_property": ["Our DFT code, r²SCAN single point, 74 runs (spin-polarised): from 26 s (9 atoms, 672 k-points) to 1.7 min (18 atoms, 336 k-points) on 16 vCPUs (AMD EPYC), summing to 67 min.", "phonopy, phonon spectrum and thermal properties from given force constants (9 atoms): 3 s on 4 vCPUs (AMD EPYC).", "phonopy, phonon density of states from given force constants (9 atoms): 1 s on 4 vCPUs (Intel Xeon).", "Together these used 18 vCPU-hours."]}}